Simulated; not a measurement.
{"series": "on amorphous SiO₂ with 4.1 OH per nm²: first a precursor of Al binds at O–H and loses Me as CH₄; and in this step the grafted group loses Me as CH₄ to another O–H", "what_changes": "the rest of the precursor", "about": "These values are gathered from the members' own records, and the series may have further members that aren't given here. A pair of members is compared in the methods that have both. The methods disagree on it if two put it in opposite orders, each by more than any stated margin, and it's otherwise too close to tell if one is within that margin. Signs are counted likewise. A percentage is null where the mean size is within the margin. Agreement between methods doesn't show that they're right.", "quantities": [{"quantity": "the barrier from the lowest earlier minimum on the surface to the saddle, in eV", "methods_and_checks": ["Plane-wave PAW DFT on slabs in the DFT code, with no zero-point terms. A learned potential proposed the structures, r²SCAN+rVV10 converged them, and any other method is a single point on those. This sort of step missed our check against measurements. Against 4 measured apparent activation energies, of silanes with silica's OH and of water with Al–CH₃, with zero-point terms added, r²SCAN+rVV10 was off by 0.27 eV on average (31% of their mean size), and too low in 2. On the same structures the error was 0.26 eV (30%) in HSE06-D3(BJ), 0.28 eV (33%) in rev-vdW-DF2, 0.48 eV (56%) in RPBE. Of 5 differences over 0.3 eV between those cases, r²SCAN+rVV10 had the right sign in 3, and was off by 0.45 eV (55%) on average. One reference was measured in supercritical CO₂, and one is our slope through two measured rates. No barrier of a metal precursor, or on a nitride, was checked. As a rough test of energies, one molecule's ligand exchanges in r²SCAN+rVV10 released this share of a whole cycle's measured heat, which includes the film's condensation: 72% for Al₂O₃. RPBE has no dispersion term, so can put a state that dispersion binds, as it does a large adsorbed molecule, far too high. The methods' agreement is therefore also counted without it. A value “on a cluster” is a hybrid's on the slab, corrected to the named method on a cluster that is cut from it, and so isn't independent of that hybrid's."], "members": [{"member": "AlMe₂(OiPr) monomer", "note": "Its own record lists a doubt. Its first exchange was kept to paired silanols, and so may be at another site than that exchange's own record has. Its path starts with a bond already parted, so its barrier may be only a later part's. It lies at whichever site of one amorphous patch its own search chose, so a difference from another member can be that of their sites.", "r²SCAN+rVV10": 0.87, "CCSD(T) on a cluster": 1.0, "HSE06-D3(BJ)": 0.97, "rev-vdW-DF2": 0.92, "RPBE": 1.08, "ωB97M-V": 0.98}, {"member": "AlMe₂Cl monomer", "note": "Its first exchange was kept to paired silanols, and so may be at another site than that exchange's own record has. It lies at whichever site of one amorphous patch its own search chose, so a difference from another member can be that of their sites.", "r²SCAN+rVV10": 1.31, "CCSD(T) on a cluster": 1.46, "HSE06-D3(BJ)": 1.37, "rev-vdW-DF2": 1.29, "RPBE": 1.29, "ωB97M-V": 1.45}, {"member": "AlMe₃ monomer", "note": "Its own record lists a doubt. Its first exchange was kept to paired silanols, and so may be at another site than that exchange's own record has. Its path starts with a bond already parted, so its barrier may be only a later part's. It lies at whichever site of one amorphous patch its own search chose, so a difference from another member can be that of their sites.", "r²SCAN+rVV10": 0.57, "CCSD(T) on a cluster": 0.69, "HSE06-D3(BJ)": 0.61, "rev-vdW-DF2": 0.55, "RPBE": 0.64, "ωB97M-V": 0.67}], "agreement": {"margin": 0.03, "all methods but CCSD(T) on a cluster and RPBE": {"on_each_member's_sign": {"agree": 3, "disagree": 0}, "on_each_pair's_order": {"agree": 3, "disagree": 0}}, "all methods": {"on_each_member's_sign": {"agree": 3, "disagree": 0}, "on_each_pair's_order": {"agree": 3, "disagree": 0}}, "HSE06-D3(BJ) against r²SCAN+rVV10": {"on_each_member's_sign": {"agree": 3, "disagree": 0}, "on_each_pair's_order": {"agree": 3, "disagree": 0}, "mean_difference": 0.0667, "mean_absolute_difference_as_percent_of_the_mean_size": 7.3, "mean_absolute_difference_in_changes_between_members_as_percent_of_their_mean_size": 8.1}, "rev-vdW-DF2 against r²SCAN+rVV10": {"on_each_member's_sign": {"agree": 3, "disagree": 0}, "on_each_pair's_order": {"agree": 3, "disagree": 0}, "mean_difference": 0.00333, "mean_absolute_difference_as_percent_of_the_mean_size": 3.3, "mean_absolute_difference_in_changes_between_members_as_percent_of_their_mean_size": 9.5}, "ωB97M-V against r²SCAN+rVV10": {"on_each_member's_sign": {"agree": 3, "disagree": 0}, "on_each_pair's_order": {"agree": 3, "disagree": 0}, "mean_difference": 0.117, "mean_absolute_difference_as_percent_of_the_mean_size": 12.7, "mean_absolute_difference_in_changes_between_members_as_percent_of_their_mean_size": 5.4}, "CCSD(T) on a cluster against r²SCAN+rVV10": {"on_each_member's_sign": {"agree": 3, "disagree": 0}, "on_each_pair's_order": {"agree": 3, "disagree": 0}, "mean_difference": 0.133, "mean_absolute_difference_as_percent_of_the_mean_size": 14.5, "mean_absolute_difference_in_changes_between_members_as_percent_of_their_mean_size": 4.1}, "RPBE against r²SCAN+rVV10": {"on_each_member's_sign": {"agree": 3, "disagree": 0}, "on_each_pair's_order": {"agree": 3, "disagree": 0}, "mean_difference": 0.0867, "mean_absolute_difference_as_percent_of_the_mean_size": 10.9, "mean_absolute_difference_in_changes_between_members_as_percent_of_their_mean_size": 31.1}}}, {"quantity": "the largest rise on the whole way from the reactants to the products, any desorption included, in eV", "methods_and_checks": ["Plane-wave PAW DFT on slabs in the DFT code, with no zero-point terms. A learned potential proposed the structures, r²SCAN+rVV10 converged them, and any other method is a single point on those. This sort of step missed our check against measurements. Against 4 measured apparent activation energies, of silanes with silica's OH and of water with Al–CH₃, with zero-point terms added, r²SCAN+rVV10 was off by 0.27 eV on average (31% of their mean size), and too low in 2. On the same structures the error was 0.26 eV (30%) in HSE06-D3(BJ), 0.28 eV (33%) in rev-vdW-DF2, 0.48 eV (56%) in RPBE. Of 5 differences over 0.3 eV between those cases, r²SCAN+rVV10 had the right sign in 3, and was off by 0.45 eV (55%) on average. One reference was measured in supercritical CO₂, and one is our slope through two measured rates. No barrier of a metal precursor, or on a nitride, was checked. As a rough test of energies, one molecule's ligand exchanges in r²SCAN+rVV10 released this share of a whole cycle's measured heat, which includes the film's condensation: 72% for Al₂O₃. RPBE has no dispersion term, so can put a state that dispersion binds, as it does a large adsorbed molecule, far too high. The methods' agreement is therefore also counted without it. A value “on a cluster” is a hybrid's on the slab, corrected to the named method on a cluster that is cut from it, and so isn't independent of that hybrid's."], "members": [{"member": "AlMe₂(OiPr) monomer", "note": "Its own record lists a doubt. Its first exchange was kept to paired silanols, and so may be at another site than that exchange's own record has. Its path starts with a bond already parted, so its barrier may be only a later part's. It lies at whichever site of one amorphous patch its own search chose, so a difference from another member can be that of their sites.", "r²SCAN+rVV10": 0.87, "CCSD(T) on a cluster": 1.0, "HSE06-D3(BJ)": 0.97, "rev-vdW-DF2": 0.92, "RPBE": 1.08, "ωB97M-V": 0.98}, {"member": "AlMe₂Cl monomer", "note": "Its first exchange was kept to paired silanols, and so may be at another site than that exchange's own record has. It lies at whichever site of one amorphous patch its own search chose, so a difference from another member can be that of their sites.", "r²SCAN+rVV10": 1.31, "CCSD(T) on a cluster": 1.46, "HSE06-D3(BJ)": 1.37, "rev-vdW-DF2": 1.29, "RPBE": 1.29, "ωB97M-V": 1.45}, {"member": "AlMe₃ monomer", "note": "Its own record lists a doubt. Its first exchange was kept to paired silanols, and so may be at another site than that exchange's own record has. Its path starts with a bond already parted, so its barrier may be only a later part's. It lies at whichever site of one amorphous patch its own search chose, so a difference from another member can be that of their sites.", "r²SCAN+rVV10": 0.57, "CCSD(T) on a cluster": 0.69, "HSE06-D3(BJ)": 0.61, "rev-vdW-DF2": 0.55, "RPBE": 0.64, "ωB97M-V": 0.67}], "agreement": {"margin": 0.03, "all methods but CCSD(T) on a cluster and RPBE": {"on_each_member's_sign": {"agree": 3, "disagree": 0}, "on_each_pair's_order": {"agree": 3, "disagree": 0}}, "all methods": {"on_each_member's_sign": {"agree": 3, "disagree": 0}, "on_each_pair's_order": {"agree": 3, "disagree": 0}}, "HSE06-D3(BJ) against r²SCAN+rVV10": {"on_each_member's_sign": {"agree": 3, "disagree": 0}, "on_each_pair's_order": {"agree": 3, "disagree": 0}, "mean_difference": 0.0667, "mean_absolute_difference_as_percent_of_the_mean_size": 7.3, "mean_absolute_difference_in_changes_between_members_as_percent_of_their_mean_size": 8.1}, "rev-vdW-DF2 against r²SCAN+rVV10": {"on_each_member's_sign": {"agree": 3, "disagree": 0}, "on_each_pair's_order": {"agree": 3, "disagree": 0}, "mean_difference": 0.00333, "mean_absolute_difference_as_percent_of_the_mean_size": 3.3, "mean_absolute_difference_in_changes_between_members_as_percent_of_their_mean_size": 9.5}, "ωB97M-V against r²SCAN+rVV10": {"on_each_member's_sign": {"agree": 3, "disagree": 0}, "on_each_pair's_order": {"agree": 3, "disagree": 0}, "mean_difference": 0.117, "mean_absolute_difference_as_percent_of_the_mean_size": 12.7, "mean_absolute_difference_in_changes_between_members_as_percent_of_their_mean_size": 5.4}, "CCSD(T) on a cluster against r²SCAN+rVV10": {"on_each_member's_sign": {"agree": 3, "disagree": 0}, "on_each_pair's_order": {"agree": 3, "disagree": 0}, "mean_difference": 0.133, "mean_absolute_difference_as_percent_of_the_mean_size": 14.5, "mean_absolute_difference_in_changes_between_members_as_percent_of_their_mean_size": 4.1}, "RPBE against r²SCAN+rVV10": {"on_each_member's_sign": {"agree": 3, "disagree": 0}, "on_each_pair's_order": {"agree": 3, "disagree": 0}, "mean_difference": 0.0867, "mean_absolute_difference_as_percent_of_the_mean_size": 10.9, "mean_absolute_difference_in_changes_between_members_as_percent_of_their_mean_size": 31.1}}}, {"quantity": "the reaction energy, in eV", "methods_and_checks": ["Plane-wave PAW DFT on slabs in the DFT code, with no zero-point terms. A learned potential proposed the structures, r²SCAN+rVV10 converged them, and any other method is a single point on those. This sort of step missed our check against measurements. Against 4 measured apparent activation energies, of silanes with silica's OH and of water with Al–CH₃, with zero-point terms added, r²SCAN+rVV10 was off by 0.27 eV on average (31% of their mean size), and too low in 2. On the same structures the error was 0.26 eV (30%) in HSE06-D3(BJ), 0.28 eV (33%) in rev-vdW-DF2, 0.48 eV (56%) in RPBE. Of 5 differences over 0.3 eV between those cases, r²SCAN+rVV10 had the right sign in 3, and was off by 0.45 eV (55%) on average. One reference was measured in supercritical CO₂, and one is our slope through two measured rates. No barrier of a metal precursor, or on a nitride, was checked. As a rough test of energies, one molecule's ligand exchanges in r²SCAN+rVV10 released this share of a whole cycle's measured heat, which includes the film's condensation: 72% for Al₂O₃. RPBE has no dispersion term, so can put a state that dispersion binds, as it does a large adsorbed molecule, far too high. The methods' agreement is therefore also counted without it. A value “on a cluster” is a hybrid's on the slab, corrected to the named method on a cluster that is cut from it, and so isn't independent of that hybrid's."], "members": [{"member": "AlMe₂(OiPr) monomer", "note": "Its own record lists a doubt. Its first exchange was kept to paired silanols, and so may be at another site than that exchange's own record has. Its path starts with a bond already parted, so its barrier may be only a later part's. It lies at whichever site of one amorphous patch its own search chose, so a difference from another member can be that of their sites.", "r²SCAN+rVV10": -0.2, "HSE06-D3(BJ)": -0.12, "rev-vdW-DF2": -0.14, "RPBE": -0.32, "ωB97M-V": -0.21}, {"member": "AlMe₂Cl monomer", "note": "Its first exchange was kept to paired silanols, and so may be at another site than that exchange's own record has. It lies at whichever site of one amorphous patch its own search chose, so a difference from another member can be that of their sites.", "r²SCAN+rVV10": -0.27, "HSE06-D3(BJ)": -0.14, "rev-vdW-DF2": -0.23, "RPBE": -0.3, "ωB97M-V": -0.31}, {"member": "AlMe₃ monomer", "note": "Its own record lists a doubt. Its first exchange was kept to paired silanols, and so may be at another site than that exchange's own record has. Its path starts with a bond already parted, so its barrier may be only a later part's. It lies at whichever site of one amorphous patch its own search chose, so a difference from another member can be that of their sites.", "r²SCAN+rVV10": -0.65, "CCSD(T) on a cluster": -0.71, "HSE06-D3(BJ)": -0.6, "rev-vdW-DF2": -0.71, "RPBE": -1.0, "ωB97M-V": -0.67}], "agreement": {"margin": 0.03, "all methods but RPBE and CCSD(T) on a cluster": {"on_each_member's_sign": {"agree": 3, "disagree": 0}, "on_each_pair's_order": {"agree": 2, "disagree": 0, "too_close_to_tell": 1}}, "all methods": {"on_each_member's_sign": {"agree": 3, "disagree": 0}, "on_each_pair's_order": {"agree": 2, "disagree": 0, "too_close_to_tell": 1}}, "HSE06-D3(BJ) against r²SCAN+rVV10": {"on_each_member's_sign": {"agree": 3, "disagree": 0}, "on_each_pair's_order": {"agree": 2, "disagree": 0, "too_close_to_tell": 1}, "mean_difference": 0.0867, "mean_absolute_difference_as_percent_of_the_mean_size": 23.2, "mean_absolute_difference_in_changes_between_members_as_percent_of_their_mean_size": 17.8}, "rev-vdW-DF2 against r²SCAN+rVV10": {"on_each_member's_sign": {"agree": 3, "disagree": 0}, "on_each_pair's_order": {"agree": 3, "disagree": 0}, "mean_difference": 0.0133, "mean_absolute_difference_as_percent_of_the_mean_size": 14.3, "mean_absolute_difference_in_changes_between_members_as_percent_of_their_mean_size": 26.7}, "ωB97M-V against r²SCAN+rVV10": {"on_each_member's_sign": {"agree": 3, "disagree": 0}, "on_each_pair's_order": {"agree": 3, "disagree": 0}, "mean_difference": -0.0233, "mean_absolute_difference_as_percent_of_the_mean_size": 6.2, "mean_absolute_difference_in_changes_between_members_as_percent_of_their_mean_size": 6.7}, "RPBE against r²SCAN+rVV10": {"on_each_member's_sign": {"agree": 3, "disagree": 0}, "on_each_pair's_order": {"agree": 2, "disagree": 0, "too_close_to_tell": 1}, "mean_difference": -0.167, "mean_absolute_difference_as_percent_of_the_mean_size": 44.6, "mean_absolute_difference_in_changes_between_members_as_percent_of_their_mean_size": 71.1}}}]}